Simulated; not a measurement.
{"formula": "Ca2CoWO6", "space_group": "R3", "property": "Bader charges", "method": {"name": "r²SCAN+U (U = 2.3 eV on Co and 3 eV on W), with Bader's analysis of the density", "program": "our DFT code", "known_error": "In our tests on over 100 crystals, our DFT code's and VASP's mean charges of an element differed by 0.01 e in the median, and by about 0.3 e at most, in perchlorates, where our DFT code's match a calculation with all the electrons."}, "notes": ["A Bader charge is not an oxidation state: in a salt it's usually smaller, and in an alloy it also counts how the atoms share the space.", "Our own script averages the atoms' charges, and gives any maximum of the density on a bond between two like atoms of a non-metal or metalloid to those atoms.", "The values leave out spin–orbit coupling.", "The remaining notes are on the crystal's structure and ground state.", "In our tests on oxides, the gap in r²SCAN with a U missed measured ones by 0.5 eV on average, and was about as often too wide as too narrow.", "r²SCAN+U can choose the wrong magnetic order, or give one to a crystal that really has none."], "values": {"mean_charges_e": {"Ca": 1.62, "Co": 1.44, "W": 3.17, "O": -1.31}, "mean_basin_volumes_Å3": {"Ca": 11.8, "Co": 8.9, "W": 8.4, "O": 12.9}}, "structure": {"cell": {"a": 5.512, "c": 13.493}, "sites": [["Ca", "3a", 0, 0, 0], ["Ca", "3a", 0, 0, 0.5027], ["Co", "3a", 0, 0, 0.2388], ["W", "3a", 0, 0, 0.7358], ["O", "9b", 0.0114, 0.4241, 0.4776], ["O", "9b", 0.0937, 0.7354, 0.3152]], "relaxed_in": "r²SCAN+U (U = 2.3 eV on Co and 3 eV on W)", "starting_structure": "a calculated one from the Materials Project"}, "ground_state": {"method": "r²SCAN+U", "program": "our DFT code", "energy_above_hull_meV_per_atom": 27, "magnetic_order": "antiferromagnetic"}, "notes_on_the_results": {"notes": ["The remaining notes are on the crystal's structure and ground state.", "The crystal lies 27 meV per atom above another structure of this formula, a measured one (COD 7222332) in space group P2_1/c."]}, "run_times": {"this_property": ["Our DFT code, r²SCAN+U single point with Bader charges (20 atoms, 200 k-points, spin-polarised): 46 s on 16 vCPUs (AMD EPYC)."]}}